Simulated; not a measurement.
{"step": "Al(CH3CH(CH2)CH3)(Me-amd)* → Al(Me-amd)* + CH3CH(CH2)CH3*", "abbreviations": {"CH3CH(CH2)CH3": "isobutyl, C4H9", "Me-amd": "N,N'-dimethylacetamidinate, C4H9N2"}, "face": "θ-CuAl₂(001)", "about": "Part of a network of reactions for the thermal atomic layer deposition of CuAl2 on itself. The slab was cut from the crystal at rev-vdW-DF2's lattice (a = 6.044, c = 4.870 Å), and is 7.1 Å thick, with its lowest 55% of atoms held and Al outermost. In rev-vdW-DF2 it had the lowest surface energy of 29 endings of 9 low-index faces that aren't polar, each in its smallest cell, at chemical potentials midway between those of the film's equilibria with its two neighbouring solids. In rev-vdW-DF2's tests of this slab with Cl, CO and an adatom, a finer k-mesh than the energies' moved an energy of adsorption by up to 0.07 eV (5.8%), a wider cell (where the site was the same) by 0.02 eV (1.8%), and more held layers by 0.10 eV (8.0%), where the percentages are of those energies' mean size. The film is taken to be this form of the crystal, though it may grow in another, or be amorphous.", "method": "Plane-wave PAW DFT in our DFT code. rev-vdW-DF2 made the structures and vibrations, from starts that learned potentials proposed, and r²SCAN+rVV10, optB88-vdW and RPBE are single points on those structures. optB88-vdW is close kin to rev-vdW-DF2, so their agreement shows little, and RPBE has no dispersion, so it binds large fragments too weakly. A star marks what is adsorbed. Each fragment is alone in its cell on a clean face, where a film that grows is crowded and rough. Energies are electronic, with no zero-point energy unless they say so. The slab is Al80Cu30, with its lowest 60 atoms held, in a cell of 1.83 nm² by 27.5 Å, with a dipole correction. Its k-mesh is 2×2 shifted for structures and 3×3 for energies, which are extrapolated from a Gaussian smearing of 0.2 eV. Each energy had a search for lower electronic states. rev-vdW-DF2's also tested for a magnet, and the other methods have spin only where it found one. Wavenumbers are with the slab held still, so by the reduced mass the stretch of a bond to one of its atoms is too low, by up to about half where that atom is much the lighter. Reactants and products are each at their lowest found, and apart, from runs that aren't among those timed here. Atoms count as bonded within 1.22 times the sum of their covalent radii plus 0.1 Å, and hollows of different stacking aren't told apart.", "search": "The learned potential PET-MAD began 18 scans and 40 guesses with the bonds half made, and refined the lowest, which it also tried at 24 other places. Another learned potential climbed from 32 copies of the lowest tops. DFT tried 3 of the lowest paths, and a lower one may exist. Moves between sites and conformers are taken to be faster than the step. One calculator jumped between all these structures, which is the likely cause of any warning on its trajectory's energy.", "known_errors": ["Against 15 barriers of small molecules on Ru, Rh, Ir and NiAl, derived from measurements (three are those of functionals that match molecular beams, one of them RPBE), the mean absolute error was 0.41 eV (46% of the mean size) in rev-vdW-DF2, 0.50 (55%) in r²SCAN+rVV10, 0.35 (39%) in optB88-vdW and 0.16 (18%) in RPBE. On average rev-vdW-DF2 put the 7 from the gas 0.56 eV (77%) too low, the 5 splittings on the surface 0.29 eV (31%) too low and the 3 recombinations 0.28 eV (22%) too high. In rev-vdW-DF2, 29 differences between them of over 0.2 eV (0.87 on average) were 58% off, and 86% had the right sign. So rev-vdW-DF2 missed our pass mark (0.2 eV and 25%, with differences under 50% off and 85% right in sign). RPBE met it. Trends between faces are barely tested. No measured case had a halogen, a precursor or a large ligand, or was on Mo or a silicide.", "In all 26 whole reactions that were checked against tabulated enthalpies (of metal halides, carbonyls and RuO₄), all four methods put the way from the gaseous precursor to the film too far uphill, by a mean 1.6 to 1.9 eV a molecule (47% to 57% of the mean size). Their spread doesn't show this error, and how it's shared among the steps is unknown.", "A random 162 steps were searched again on PET-MAD alone, about three times as hard and from another seed. In rev-vdW-DF2 its top was over 0.1 eV lower (about 14% of a typical barrier) in 24, and that much higher in 11. Only 10 of the lower ones were converged saddles that lead to the products, and those were at most 0.5 eV lower.", "As a test of the program alone, VASP made r²SCAN+rVV10 single points on the same structures for 1099 steps of smaller fragments without spin. Its barriers differed from our DFT code's by a mean 0.004 eV (0.6% of their mean size), and by at most 0.03."], "outcome": "The top is a saddle that was converged on DFT's forces, with a negative curvature along its mode. DFT relaxations from its two sides gave the structures before and after it. Those could stop at 0.05 eV/Å, so either may be a shelf and no true minimum.", "top_above_the_reactants_eV": {"rev-vdW-DF2": 0.73, "r²SCAN+rVV10": 0.83, "optB88-vdW": 0.77, "RPBE": 0.79, "range": "0.10 eV, 13% of their mean size (0.10 eV without RPBE)"}, "reaction_energy_eV": {"rev-vdW-DF2": 0.33, "r²SCAN+rVV10": 0.61, "optB88-vdW": 0.27, "RPBE": 0.23, "range": "0.38 eV, 106% of their mean size (0.34 eV without RPBE)", "signs": "agree"}, "rates": {"about": "By transition-state theory, at kT/h over the highest in free energy of the top and the two sides, with no tunnelling, diffusion or count of equivalent paths. Where two fragments meet, a constant is per site, and is to be multiplied by both coverages. The adsorbate's atoms vibrate harmonically on a rigid slab, with imaginary modes and those under 50 cm⁻¹ raised to that, which understates the entropy of what is loosely bound.", "°C": [200, 300, 400], "forward": {"rev-vdW-DF2_zero_point_change_to_the_top_eV": -0.03, "rev-vdW-DF2_prefactor_over_the_top_at_300_°C_per_s": "1.7e+12", "log10_rate_constant_per_s": {"rev-vdW-DF2": [4.7, 6.0, 7.0], "r²SCAN+rVV10": [3.6, 5.1, 6.2], "optB88-vdW": [4.4, 5.8, 6.7], "RPBE": [4.1, 5.6, 6.6], "range": [1.1, 0.9, 0.8], "range_without_RPBE": [1.1, 0.9, 0.8]}}, "backward": {"rev-vdW-DF2_zero_point_change_to_the_top_eV": 0.01, "rev-vdW-DF2_prefactor_over_the_top_at_300_°C_per_s": "1.2e+12", "log10_rate_constant_per_s": {"rev-vdW-DF2": [7.7, 8.5, 9.0], "r²SCAN+rVV10": [9.7, 10.1, 10.4], "optB88-vdW": [6.7, 7.7, 8.3], "RPBE": [6.2, 7.2, 7.9], "range": [3.5, 2.9, 2.5], "range_without_RPBE": [3.0, 2.4, 2.1]}}}, "in_rev-vdW-DF2": {"apart": {"Al(CH3CH(CH2)CH3)(Me-amd)*": "Al to 4 Al and 1 Cu; N to 1 Al (×2); C to 1 Al", "Al(Me-amd)*": "Al to 4 Al and 1 Cu; N to 1 Al; C to 1 Al; N to 2 Al", "CH3CH(CH2)CH3*": "C to 1 Al"}, "along_the_path": {"before": {"eV_against_the_top_on_the_structures_mesh": -0.71, "parting_Al1–C2_Å": 1.99, "bonded": "Al to 4 Al and 1 Cu; N to 1 Al (×2); C to 1 Al"}, "top": {"eV_against_the_top_on_the_structures_mesh": 0.0, "parting_Al1–C2_Å": 2.49, "bonded": "Al to 4 Al and 1 Cu; C to 1 Al (×2); N to 1 Al (×2)"}, "after": {"eV_against_the_top_on_the_structures_mesh": -0.06, "parting_Al1–C2_Å": 3.22, "bonded": "Al to 4 Al and 1 Cu; C to 1 Al (×2); N to 1 Al (×2)"}}, "at_the_top": {"bonds_to_the_slab_Å": {"Al1–Cu(s)": [2.57], "Al1–Al(s)": [2.67, 2.73, 2.82, 2.84], "C2–Al(s)": [2.14], "N19–Al(s)": [1.91], "C20–Al(s)": [2.19], "N25–Al(s)": [2.0]}, "own_bonds_Å": {"Al1–C2": 2.49, "C2–C5": 1.55, "C5–C7": 1.53, "C5–C11": 1.53, "Al1–N19": 2.01, "C15–N19": 1.47, "N19–C20": 1.51, "C20–C21": 1.52, "Al1–N25": 2.02, "C20–N25": 1.52, "N25–C26": 1.47}, "bader_charge_e": -1.7, "bader_charges_e": {"Al1": 1.49, "C2": -0.76, "C5": 0.06, "C7": 0.02, "C11": 0.03, "C15": 0.32, "N19": -1.51, "C20": -0.04, "C21": 0.02, "N25": -1.47, "C26": 0.31}, "work_function_eV": {"clean": 4.06, "with_it": 3.45}, "d_band_centre_of_the_bonded_atoms_when_clean_eV": -3.81, "largest_move_of_a_slab_atom_Å": 0.42, "wavenumbers_cm-1": "47i 56 63 79 113 119 126 144 161 196 198 208 219 233 236 262 270 295 314 342 349 353 371 385 394 402 500 507 532 581 656 714 762 793 889 926 942 976 1001 1020 1029 1056 1073 1085 1094 1104 1133 1135 1152 1171 1177 1257 1315 1343 1350 1360 1374 1391 1398 1419 1422 1426 1431 1438 1440 1445 1449 1453 1456 2636 2858 2900 2902 2914 2919 2931 2961 2965 2983 2984 2986 2991 2993 2997 3000 3005 3007", "structure_Å": "Al1 0.00 0.00 1.65; C2 2.15 -0.98 2.46; H3 2.99 -1.70 2.43; H4 2.64 -0.01 2.59; C5 1.34 -1.34 3.73; H6 0.38 -0.75 3.75; C7 0.94 -2.81 3.76; H8 0.31 -3.07 2.90; H9 1.84 -3.44 3.72; H10 0.39 -3.05 4.68; C11 2.11 -0.94 4.99; H12 2.37 0.13 4.99; H13 1.52 -1.15 5.90; H14 3.05 -1.51 5.05; C15 -2.60 1.13 2.79; H16 -2.21 1.16 3.82; H17 -3.38 1.90 2.68; H18 -3.06 0.15 2.62; N19 -1.53 1.29 1.78; C20 -0.64 2.51 1.83; C21 -0.96 3.45 2.98; H22 -0.87 2.97 3.98; H23 -0.30 4.33 2.97; H24 -1.99 3.83 2.88; N25 0.73 1.86 1.91; C26 1.66 2.43 2.90; H27 2.64 1.95 2.79; H28 1.31 2.27 3.94; H29 1.81 3.51 2.74; Cu(s) 0.12 -0.09 -0.92; Al(s) -1.91 1.14 -0.09; Al(s) 1.58 1.78 0.10; Al(s) -1.16 -2.02 0.34; Al(s) 1.93 -1.45 0.38; Al(s) -0.78 3.74 0.02"}}, "notes": ["Whatever has over nine atoms other than H is in a wider cell than the rest. Each energy is taken against its own cell's clean slab."], "run_times": ["a search for a fragment's poses with the learned potential PET-MAD (139 atoms): 1,086 s on 16 vCPUs (AMD EPYC).", "a search for a step's saddles with the learned potential PET-MAD (139 atoms): 3,703 s on 16 vCPUs (Intel Xeon).", "rev-vdW-DF2 search for a saddle and its ends in our DFT code, with the learned potential PET-MAD choosing the steps, 2 runs (139 atoms): 1,765 to 6,096 s each on 16 vCPUs (Intel Xeon).", "rev-vdW-DF2 relaxation of a slab in our DFT code (110 atoms): 31 s on 16 vCPUs (AMD EPYC).", "rev-vdW-DF2 single point on a slab in our DFT code, with a search for lower electronic states, 3 runs (110 to 139 atoms): 26 to 293 s each on 16 vCPUs (AMD EPYC).", "r²SCAN+rVV10 single point on a slab in our DFT code, with a search for lower electronic states, 2 runs (110 to 139 atoms): 165 to 276 s each on 16 vCPUs (AMD EPYC).", "optB88-vdW single point on a slab in our DFT code, with a search for lower electronic states, 2 runs (110 to 139 atoms): 61 to 149 s each on 16 vCPUs (AMD EPYC, Intel Xeon).", "RPBE single point on a slab in our DFT code, with a search for lower electronic states, 2 runs (110 to 139 atoms): 47 to 300 s each on 16 vCPUs (AMD EPYC, Intel Xeon).", "searches for saddles and their ends with a learned potential, and not DFT (139 atoms): 52 s on one shared H100.", "rev-vdW-DF2 force constants of an adsorbate by finite differences in our DFT code, 5 runs (139 atoms): 777 to 2,757 s each on 16 vCPUs (AMD EPYC, Intel Xeon)."]}